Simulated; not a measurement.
{"fragment": "Al(N(CH3)2)Cp", "formula": "AlC7H11N", "abbreviations": {"Cp": "cyclopentadienyl, C5H5"}, "face": "RhAl(110)", "about": "Part of a network of reactions for the thermal atomic layer deposition of RhAl on itself. The slab was cut from the crystal at rev-vdW-DF2's lattice (a = 2.990 Å), and is 6.4 Å thick, with its lowest 50% of atoms held and Al and Rh outermost. In rev-vdW-DF2 it had the lowest surface energy of 8 endings of 5 low-index faces that aren't polar, each in its smallest cell, at chemical potentials midway between those of the film's equilibria with its two neighbouring solids. In rev-vdW-DF2's tests of this slab with Cl, CO and an adatom, a finer k-mesh than the energies' moved an energy of adsorption by up to 0.04 eV (2.3%), a wider cell (where the site was the same) by 0.009 eV (0.5%), and more held layers by 0.06 eV (3.7%), where the percentages are of those energies' mean size.", "method": "Plane-wave PAW DFT. rev-vdW-DF2 made the structures and vibrations, from starts that learned potentials proposed, and r²SCAN+rVV10, optB88-vdW and RPBE are single points on those structures. optB88-vdW is close kin to rev-vdW-DF2, so their agreement shows little, and RPBE has no dispersion, so it binds large fragments too weakly. A star marks what is adsorbed. Each fragment is alone in its cell on a clean face, where a film that grows is crowded and rough. Energies are electronic, with no zero-point energy unless they say so. The slab is Al32Rh32, with its lowest 32 atoms held, in a cell of 1.01 nm² by 25 Å, with a dipole correction. Its k-mesh is 2×2 shifted for structures and 3×3 for energies, which are extrapolated from a Gaussian smearing of 0.2 eV. Each energy had a search for lower electronic states. rev-vdW-DF2's also tested for a magnet, and the other methods have spin only where it found one. Free molecules and solids were relaxed in rev-vdW-DF2 too, in cells and meshes of their own, and each method has one cutoff for them and the slab. Atoms count as bonded within 1.22 times the sum of their covalent radii plus 0.1 Å, and hollows of different stacking aren't told apart. Wavenumbers are with the slab held still, so by the reduced mass the stretch of a bond to one of its atoms is too low, by up to about half where that atom is much the lighter.", "search": "The learned potential PET-MAD relaxed 112 starts, which were made by docking it at random sites. It then tried 96 changes to the lowest. Another learned potential relaxed 144 more starts. DFT relaxed 5 of the proposed structures.", "known_errors": ["Against 9 binding energies of H, O and small molecules on Ru, Rh and Ir, derived from measurements, the mean absolute error was 0.33 eV (29% of the mean size) in rev-vdW-DF2, 0.49 (43%) in r²SCAN+rVV10, 0.33 (29%) in optB88-vdW and 0.29 (25%) in RPBE. In rev-vdW-DF2, all of them were too strong. RPBE's error is mostly that of NH₃ and two alkanes, which it binds too weakly or not at all. In rev-vdW-DF2, 7 differences between them of over 0.2 eV (0.61 on average) were 25% off, and 100% had the right sign. So rev-vdW-DF2 missed our pass mark (0.2 eV and 25%, with differences under 50% off and 85% right in sign). Trends between faces are barely tested. No measured case had a halogen, a precursor or a large ligand, or was on Mo or a compound.", "In all 26 whole reactions that were checked against tabulated enthalpies (of metal halides, carbonyls and RuO₄), all four methods put the way from the gaseous precursor to the film too far uphill, by a mean 1.6 to 1.9 eV a molecule (47% to 57% of the mean size). Their spread doesn't show this error, and how it's shared among the steps is unknown.", "A random 75 early fragments were searched again, about three times as hard and from another seed. In rev-vdW-DF2 that found a state over 0.1 eV lower (3% of a mean formation energy) in 6 of them, by at most 0.8 eV. The larger ones among them had had about 50 to 65 starts on PET-MAD, where later ones have 112."], "first_starts_that_became_something_else_on_PET-MAD": {"Al(N(CH3)2)* + (Cp)*": 1}, "formation_energy_eV": {"reaction": "Al(solid) + 7 CH4(g) + NH3(g) → Al(N(CH3)2)(Cp)* + 10 H2(g)", "rev-vdW-DF2": 5.01, "r²SCAN+rVV10": 5.82, "optB88-vdW": 4.74, "RPBE": 7.54, "range": "2.80 eV, 48% of their mean size (1.08 eV without RPBE)", "signs": "agree"}, "in_rev-vdW-DF2": {"bonded": "Al to 2 Al and 2 Rh; N to 1 Al", "bonds_to_the_slab_Å": {"Al1–Rh(s)": [2.5, 2.62], "Al1–Al(s)": [2.72, 2.98], "N6–Al(s)": [2.06]}, "own_bonds_Å": {"Al1–N6": 1.96, "C2–N6": 1.48, "N6–C7": 1.48, "Al1–C11": 2.17, "Al1–C13": 2.23, "C11–C13": 1.45, "C13–C15": 1.41, "C15–C17": 1.41, "C11–C19": 1.43, "C17–C19": 1.41}, "bader_charge_e": 0.31, "bader_charges_e": {"Al1": 1.93, "C2": 0.3, "N6": -1.49, "C7": 0.29, "C11": -0.37, "C13": -0.3, "C15": -0.07, "C17": -0.09, "C19": -0.08}, "work_function_eV": {"clean": 5.05, "with_it": 4.27}, "d_band_centre_of_the_bonded_atoms_when_clean_eV": -1.61, "largest_move_of_a_slab_atom_Å": 0.35, "poses_and_their_eV_above_it_on_the_structures_mesh": [["Al to 2 Al and 2 Rh; N to 1 Al", 0.0], ["Al to 2 Al and 2 Rh; N to 1 Al", 0.18], ["Al to 2 Al and 2 Rh; N to 1 Rh", 0.39]], "structure_Å": "Al1 0.00 0.00 1.97; C2 -2.66 0.62 3.05; H3 -3.57 1.23 2.87; H4 -2.49 0.54 4.14; H5 -2.87 -0.40 2.66; N6 -1.49 1.20 2.38; C7 -1.15 2.47 3.06; H8 -1.01 2.30 4.14; H9 -0.21 2.88 2.65; H10 -1.94 3.22 2.92; C11 1.23 -0.10 3.75; H12 1.22 0.90 4.18; C13 0.20 -1.11 3.89; H14 -0.75 -0.98 4.40; C15 0.73 -2.33 3.43; H16 0.19 -3.27 3.37; C17 2.07 -2.12 3.03; H18 2.74 -2.87 2.61; C19 2.38 -0.76 3.21; H20 3.32 -0.28 2.97; Al(s) -1.70 1.35 0.33; Al(s) 1.87 -1.19 -0.02; Rh(s) -0.72 -1.14 -0.14; Rh(s) 0.96 1.24 -0.13"}, "run_times": ["a search for a fragment's poses with the learned potential PET-MAD (84 atoms): 679 s on 16 vCPUs (Intel Xeon).", "relaxations with a learned potential, and not DFT (84 atoms): 18 s on one shared H100.", "rev-vdW-DF2 relaxation of a slab, 6 runs (64 to 84 atoms): 21 to 910 s each on 16 vCPUs (AMD EPYC, Intel Xeon).", "rev-vdW-DF2 single point on a slab, with a search for lower electronic states, 3 runs (64 to 84 atoms): 12 to 177 s each on 16 vCPUs (AMD EPYC).", "r²SCAN+rVV10 single point on a slab, with a search for lower electronic states, 2 runs (64 to 84 atoms): 72 to 148 s each on 16 vCPUs (AMD EPYC, Intel Xeon).", "optB88-vdW single point on a slab, with a search for lower electronic states, 2 runs (64 to 84 atoms): 21 to 97 s each on 16 vCPUs (AMD EPYC, Intel Xeon).", "RPBE single point on a slab, with a search for lower electronic states, 2 runs (64 to 84 atoms): 18 to 49 s each on 16 vCPUs (AMD EPYC, Intel Xeon).", "rev-vdW-DF2 force constants of an adsorbate by finite differences in the DFT code, 4 runs (84 atoms): 277 to 316 s each on 16 vCPUs (AMD EPYC)."]}